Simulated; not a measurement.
{"formula": "Y6Al2SiS14", "space_group": "P3", "property": "infrared spectrum", "method": {"name": "r²SCAN, from the harmonic vibrations at Γ and the Born charges", "program": "dft", "known_error": "In our tests of r²SCAN on 200 measured infrared and Raman lines of 41 crystals, half of the frequencies were within 1.6% and nine in ten within 7%, soft ones worst, but no intensity was compared with a measurement."}, "notes": ["By symmetry, the optical modes are 22A + 22E, seen in both Raman and infrared spectra.", "Only a few kinds of bond are examined in naming a mode's motion, so it may also stretch others.", "The lines are at their harmonic, transverse frequencies. Stability away from Γ wasn't calculated. Intensities are areas, averaged over directions and for a mole of the formula as it's written. A relative one has the largest as 100. Brackets give the direction of the field that is absorbed. Only the main shares of the kinetic energy are given.", "The remaining notes are on the crystal's structure and ground state.", "The gap in r²SCAN is typically 20 to 30% too narrow, by our tests."], "caution": "Some of these results are doubtful; see the notes after them.", "values": {"infrared_active_lines": 44, "strongest_line_cm-1": 203, "its_intensity_km_per_mol": 2031, "total_intensity_km_per_mol": 12834, "highest_polar_longitudinal_frequency_cm-1": 551, "lines": [{"frequency_cm-1": 63, "symmetry": "A (∥ c)", "relative_intensity": 2, "raman_active": true, "kinetic_energy": "Y 77%, S 23%"}, {"frequency_cm-1": 89, "symmetry": "E (⊥ c)", "relative_intensity": 0, "raman_active": true, "kinetic_energy": "Y 83%, S 16%"}, {"frequency_cm-1": 93, "symmetry": "A (∥ c)", "relative_intensity": 14, "raman_active": true, "kinetic_energy": "Y 62%, S 33%"}, {"frequency_cm-1": 94, "symmetry": "E (⊥ c)", "relative_intensity": 0, "raman_active": true, "kinetic_energy": "Y 80%, S 18%"}, {"frequency_cm-1": 103, "symmetry": "A (∥ c)", "relative_intensity": 4, "raman_active": true, "kinetic_energy": "Y 79%, S 17%"}, {"frequency_cm-1": 107, "symmetry": "E (⊥ c)", "relative_intensity": 2, "raman_active": true, "kinetic_energy": "Y 73%, S 24%"}, {"frequency_cm-1": 121, "symmetry": "A (∥ c)", "relative_intensity": 9, "raman_active": true, "kinetic_energy": "Y 41%, S 40%, Al 17%"}, {"frequency_cm-1": 122, "symmetry": "E (⊥ c)", "relative_intensity": 1, "raman_active": true, "kinetic_energy": "Y 68%, S 25%"}, {"frequency_cm-1": 130, "symmetry": "E (⊥ c)", "relative_intensity": 2, "raman_active": true, "kinetic_energy": "Y 74%, S 19%"}, {"frequency_cm-1": 144, "symmetry": "E (⊥ c)", "relative_intensity": 15, "raman_active": true, "kinetic_energy": "S 72%, Y 24%"}, {"frequency_cm-1": 155, "symmetry": "E (⊥ c)", "relative_intensity": 35, "raman_active": true, "kinetic_energy": "S 54%, Y 26%, Si 17%"}, {"frequency_cm-1": 161, "symmetry": "A (∥ c)", "relative_intensity": 0, "raman_active": true, "kinetic_energy": "Y 65%, S 31%"}, {"frequency_cm-1": 162, "symmetry": "E (⊥ c)", "relative_intensity": 6, "raman_active": true, "kinetic_energy": "S 54%, Al 23%, Y 19%"}, {"frequency_cm-1": 173, "symmetry": "A (∥ c)", "relative_intensity": 46, "raman_active": true, "kinetic_energy": "S 48%, Y 44%"}, {"frequency_cm-1": 184, "symmetry": "E (⊥ c)", "relative_intensity": 5, "raman_active": true, "kinetic_energy": "S 87%"}, {"frequency_cm-1": 193, "symmetry": "A (∥ c)", "relative_intensity": 2, "raman_active": true, "kinetic_energy": "S 71%, Y 16%"}, {"frequency_cm-1": 195, "symmetry": "A (∥ c)", "relative_intensity": 0, "raman_active": true, "kinetic_energy": "S 60%, Y 38%"}, {"frequency_cm-1": 203, "symmetry": "E (⊥ c)", "relative_intensity": 100, "raman_active": true, "kinetic_energy": "S 73%, Y 25%"}, {"frequency_cm-1": 209, "symmetry": "A (∥ c)", "relative_intensity": 0, "raman_active": true, "kinetic_energy": "Y 54%, S 38%"}, {"frequency_cm-1": 209, "symmetry": "E (⊥ c)", "relative_intensity": 0, "raman_active": true, "kinetic_energy": "S 80%, Y 19%"}, {"frequency_cm-1": 217, "symmetry": "A (∥ c)", "relative_intensity": 2, "raman_active": true, "kinetic_energy": "S 85%"}, {"frequency_cm-1": 221, "symmetry": "E (⊥ c)", "relative_intensity": 1, "raman_active": true, "kinetic_energy": "S 92%"}, {"frequency_cm-1": 222, "symmetry": "A (∥ c)", "relative_intensity": 0, "raman_active": true, "kinetic_energy": "S 69%, Y 17%"}, {"frequency_cm-1": 233, "symmetry": "E (⊥ c)", "relative_intensity": 2, "raman_active": true, "kinetic_energy": "S 90%"}, {"frequency_cm-1": 242, "symmetry": "E (⊥ c)", "relative_intensity": 4, "raman_active": true, "kinetic_energy": "S 94%"}, {"frequency_cm-1": 243, "symmetry": "A (∥ c)", "relative_intensity": 0, "raman_active": true, "kinetic_energy": "S 82%"}, {"frequency_cm-1": 261, "symmetry": "E (⊥ c)", "relative_intensity": 10, "raman_active": true, "kinetic_energy": "S 82%"}, {"frequency_cm-1": 268, "symmetry": "A (∥ c)", "relative_intensity": 8, "raman_active": true, "kinetic_energy": "S 76%, Al 21%", "motion": "stretches Al–S"}, {"frequency_cm-1": 275, "symmetry": "E (⊥ c)", "relative_intensity": 98, "raman_active": true, "kinetic_energy": "S 79%"}, {"frequency_cm-1": 278, "symmetry": "A (∥ c)", "relative_intensity": 0, "raman_active": true, "kinetic_energy": "S 87%"}, {"frequency_cm-1": 280, "symmetry": "E (⊥ c)", "relative_intensity": 9, "raman_active": true, "kinetic_energy": "S 92%"}, {"frequency_cm-1": 286, "symmetry": "A (∥ c)", "relative_intensity": 38, "raman_active": true, "kinetic_energy": "S 68%, Al 23%", "motion": "stretches Al–S"}, {"frequency_cm-1": 294, "symmetry": "A (∥ c)", "relative_intensity": 2, "raman_active": true, "kinetic_energy": "S 89%"}, {"frequency_cm-1": 299, "symmetry": "A (∥ c)", "relative_intensity": 11, "raman_active": true, "kinetic_energy": "S 84%"}, {"frequency_cm-1": 299, "symmetry": "E (⊥ c)", "relative_intensity": 22, "raman_active": true, "kinetic_energy": "S 90%"}, {"frequency_cm-1": 313, "symmetry": "E (⊥ c)", "relative_intensity": 2, "raman_active": true, "kinetic_energy": "S 91%"}, {"frequency_cm-1": 319, "symmetry": "A (∥ c)", "relative_intensity": 6, "raman_active": true, "kinetic_energy": "S 85%"}, {"frequency_cm-1": 347, "symmetry": "E (⊥ c)", "relative_intensity": 39, "raman_active": true, "kinetic_energy": "Al 51%, S 43%", "motion": "stretches Al–S"}, {"frequency_cm-1": 367, "symmetry": "A (∥ c)", "relative_intensity": 0, "raman_active": true, "kinetic_energy": "S 98%"}, {"frequency_cm-1": 401, "symmetry": "A (∥ c)", "relative_intensity": 2, "raman_active": true, "kinetic_energy": "S 99%"}, {"frequency_cm-1": 445, "symmetry": "E (⊥ c)", "relative_intensity": 46, "raman_active": true, "kinetic_energy": "Al 54%, S 44%", "motion": "stretches Al–S"}, {"frequency_cm-1": 497, "symmetry": "A (∥ c)", "relative_intensity": 27, "raman_active": true, "kinetic_energy": "Al 60%, S 40%", "motion": "stretches Al–S"}, {"frequency_cm-1": 523, "symmetry": "E (⊥ c)", "relative_intensity": 32, "raman_active": true, "kinetic_energy": "Si 60%, S 39%", "motion": "stretches Si–S"}, {"frequency_cm-1": 539, "symmetry": "A (∥ c)", "relative_intensity": 26, "raman_active": true, "kinetic_energy": "Si 63%, S 37%", "motion": "stretches Si–S"}]}, "structure": {"cell": {"a": 9.699, "c": 5.924}, "sites": [["Y", "3d", 0.1132, 0.2986, 0], ["Y", "3d", 0.4729, 0.4383, 0.513], ["Al", "1a", 0, 0, 0.5845], ["Al", "1b", "1/3", "2/3", 0.6898], ["Si", "1c", "2/3", "1/3", 0.0895], ["S", "1a", 0, 0, 0.2114], ["S", "1c", "2/3", "1/3", 0.7319], ["S", "3d", 0.0981, 0.5684, 0.9243], ["S", "3d", 0.1862, 0.4243, 0.4586], ["S", "3d", 0.2417, 0.146, 0.7403], ["S", "3d", 0.4373, 0.1893, 0.2344]], "relaxed_in": "r²SCAN", "starting_structure": "a calculated one from the Materials Project"}, "ground_state": {"method": "r²SCAN", "program": "dft", "energy_above_hull_meV_per_atom": 5, "magnetic_order": "none"}, "notes_on_the_results": {"notes": ["The second strongest line, at 275 cm⁻¹, is 98% as strong as the strongest, so a small error could make them change places.", "The Born charges, as means over directions and each element's atoms, are 3.96 for Y, 2.79 for Al, 2.88 for Si and −2.30 for S. A line's dipole needn't follow from the mean Born charges, since their principal values run from 3.21 to 4.80 for Y and from −3.08 to −1.64 for S."]}, "run_times": {"this_property": ["r²SCAN DFPT Γ-point phonons, permittivity and Born charges with their ground state (23 atoms, 24 k-points, further k-points of its own for the field's response): 58 s on 16 vCPUs (AMD EPYC)."]}}